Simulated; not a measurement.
{"formula": "LaAgGeTe3", "space_group": "P2_1/m", "property": "band gap under pressure", "method": {"name": "r²SCAN+rVV10, from cells of slightly less and more volume with the shape and atoms relaxed, at 0 K", "program": "dft", "known_error": "In our tests of r²SCAN on nine mostly stiff crystals without moments, the gap's dE/d ln V was on average 1.0 eV from the measured one and its dE/dP 7 meV per GPa, though a soft crystal's error per GPa can be many times that."}, "notes": ["The slopes leave out spin–orbit coupling, which can change them.", "The remaining notes are on the crystal's structure and ground state.", "r²SCAN+rVV10 puts Cu's and Ag's filled d levels too high, so such a compound's gap is typically 0.6 to 1.1 eV too narrow, and can close."], "caution": "Some of these results are doubtful; see the notes after them.", "values": {"gap_slope_with_pressure_meV_per_GPa": -125, "gap_slope_with_log_volume_eV": 4.66, "least_direct_gap_slope_with_log_volume_eV": null, "hydrostatic_bulk_modulus_GPa": 37.2}, "structure": {"cell": {"a": 8.71, "b": 4.312, "c": 9.617, "beta": 103.24}, "sites": [["Ag", "2e", 0.0816, 0.25, 0.079], ["La", "2e", 0.1848, 0.25, 0.7436], ["Ge", "2e", 0.6651, 0.25, 0.6423], ["Te", "2e", 0.1004, 0.25, 0.3771], ["Te", "2e", 0.5694, 0.25, 0.344], ["Te", "2e", 0.7354, 0.25, 0.9932]], "relaxed_in": "r²SCAN+rVV10", "starting_structure": "a calculated one from the Alexandria database"}, "ground_state": {"method": "r²SCAN+rVV10", "program": "dft", "energy_above_hull_meV_per_atom": 63, "band_gap_eV": 1.14, "band_gap_with_spin_orbit_eV": 1.08, "magnetic_order": "none"}, "notes_on_the_results": {"notes": ["With 2% less and more volume (steps of 0.02 in ln V), and the shape and atoms relaxed, the pressure changes by +0.80 and −0.69 GPa, which is a bulk modulus of 37.2 GPa. Each 1% of volume changes a by 0.54%, b by 0.15% and c by 0.22%, and the angles too.", "The r²SCAN+rVV10 gap changes by −104 meV when squeezed and by +82 meV when stretched, so dE/d ln V is 4.66 eV and dE/dP is −125.3 meV per GPa.", "The least direct gap changes by −44 meV when squeezed and by +28 meV when stretched. Those make no single slope. The squeezed side alone gives a dE/d ln V of 2.22 eV and the stretched side 1.39, and neither counts as a result."]}, "run_times": {"this_property": ["r²SCAN+rVV10 relaxation in a fixed cell, 7 runs (12 atoms, 120 k-points): from 20 s (4 steps) to 34 s (7 steps) on 16 vCPUs (AMD EPYC), summing to 3.1 min.", "r²SCAN+rVV10 single point with band energies, 3 runs (12 atoms, 30 k-points, bands at 47 k-points): 9 to 18 s each on 16 vCPUs, summing to 36 s.", "Together these used 59 vCPU-minutes."]}}